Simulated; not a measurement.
{"formula": "CsYMgI6", "space_group": "P312", "property": "effective masses", "method": {"name": "r²SCAN+rVV10 without spin–orbit coupling or phonons, as the bare bands' conductivity masses, averaged over each edge's carriers at 300 K", "program": "The DFT code and BoltzTraP2 26.3.1", "known_error": "In our tests against HSE06 with spin–orbit coupling, r²SCAN's mean masses were 8% off for the electrons of 12 semiconductors and 13% off for the holes of nine, which were mostly too light."}, "notes": ["A carrier's mass is the harmonic mean over directions.", "The distance to the next band is the least at one k-point, among the states within 0.1 eV of the edge.", "Spin–orbit coupling on its heavy atoms can change the masses markedly.", "Spin–orbit coupling splits a degenerate valence top, and can make the holes' density-of-states mass lighter.", "Values are capped at 50 mₑ. A heavier mass is only rough, and the interpolation's noise can make it far too light.", "The remaining notes are on the crystal's structure and ground state.", "The gap of a halide in r²SCAN+rVV10 is typically 25 to 35% too narrow, by our tests.", "With spin–orbit coupling a gap in r²SCAN+rVV10 is usually too narrow, so it needn't be nearer the real one than the gap without."], "structure": {"cell": {"a": 7.609, "c": 8.582}, "sites": [["Cs", "1a", 0, 0, 0], ["Y", "1d", "1/3", "2/3", 0.5], ["Mg", "1f", "2/3", "1/3", 0.5], ["I", "6l", 0.3681, 0.0097, 0.2999]], "relaxed_in": "r²SCAN+rVV10", "starting_structure": "a calculated one from the Alexandria database"}, "values": {"electron_mass_mₑ": 3.0, "electron_masses_by_direction_mₑ": {"in the ab plane": 2.2, "along c": 11}, "electron_density_of_states_mass_mₑ": 3.2, "effective_density_of_conduction_states_at_300_K_per_cm3": 1.4e+20, "conduction_bottom_at": "Γ", "distance_to_the_next_conduction_band_eV": 0.22, "hole_mass_mₑ": 2.4, "hole_masses_by_direction_mₑ": {"in the ab plane": 1.6, "along c": "over 50"}, "hole_density_of_states_mass_mₑ": 5.4, "effective_density_of_valence_states_at_300_K_per_cm3": 3.1e+20, "valence_top_at": "Γ", "distance_to_the_next_valence_band_eV": 0.0}, "ground_state": {"method": "r²SCAN+rVV10", "program": "dft", "energy_above_hull_meV_per_atom": 48, "magnetic_order": "none"}, "notes_on_the_results": {"notes": ["Holes, whose edge lies at Γ: 1.63 mₑ in the ab plane and 54 along c, with a harmonic mean of 2.40. Their density-of-states mass, with all bands and valleys, is 5.37 mₑ. Two bands meet at the edge, to within 5 meV."]}, "run_times": {"this_property": ["r²SCAN+rVV10 single point with band energies, 3 runs (9 atoms, 3×3×3 k-mesh): from 14 s (bands at 1 k-point) to 27 s (bands at 24 k-points) on 4 vCPUs (Intel Xeon), summing to 60 s.", "r²SCAN+rVV10 single point with band energies, 4 runs (9 atoms, 3×3×3 k-mesh): from 11 s (bands at 138 k-points) to 86 s (bands at 320 k-points) on 16 vCPUs, summing to 3.0 min.", "BoltzTraP2, band interpolation and Boltzmann transport (9 atoms, 8 bands, 308 irreducible k-points): 11 s on 4 vCPUs (Intel Xeon).", "Together these used 53 vCPU-minutes."]}}